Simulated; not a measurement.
{"material": "amorphous B₂Sr₂O₅ on 4H-SiC", "family": "amorphous insulators on GaN and silicon carbide", "design": {"channel": "4H-SiC", "host": "Sr", "guest": "B", "share": 0.5, "nitrogen": 0}, "what": "one periodic stack of amorphous B₂Sr₂O₅ and 4H-SiC(0001), with two interfaces", "formula": "Sr24B24C120H24O72Si120", "method": "Quenched from the melt with the learned potential PET-MAD, and partly relaxed in r²SCAN with the channel's inner planes held. The barriers use this stack's line-up, HSE06 edges for the channel, and dielectric-dependent PBE0 edges for the vibrating glass. The channel is two mirrored halves, whose backs are capped with hydrogen and face each other across a gap.", "check_against_measurements": {"summary": "Barriers for holes were compared with 18 photoemission values from three groups, mostly of simple oxides on GaN. A change of insulator within one group's values was 0.63 eV off, against 1.03 eV for predicting no change, but among the metal oxides alone it was hardly better than predicting no change. Barriers for electrons failed the same check (1.6 eV off, no better than no change), and oxynitrides, the interface's own dipole and the other properties are unchecked.", "properties": {"barrier for holes": {"bar": "missed, with an error in a change of 0.63 eV, where 0.5 was allowed and predicting no change gives 1.03", "least_change_taken_as_resolved": "0.65 eV"}}, "failed": {"barrier for electrons": "an error in a change of 1.63 eV, against a bar of 0.50 and 1.60 for predicting no change"}}, "known_limit": "Against 12 measured cases on GaN and SiC, ten of this method's conduction edges were within about 0.8 eV, as often high as low. MgO's was about 3 eV too low, and that of an oxide of Al and Ti 1.5 eV too high. So a change in the barrier for electrons between insulators was no better than predicting none.", "caveats": ["By our own rule, a cell is partly crystallised if its cations' strongest Bragg peak is over half a perfect crystal's. Glassy ones have 0.15 to 0.4 of it, and some lie between.", "The hybrid's gaps of these glasses can miss those of real films by about 2 eV either way. Silica's is 9.9 eV against a measured 8.9 (Afanas'ev and Stesmans, 2000), and MgO's barriers on GaN are 2.3 eV for holes and 0.1 for electrons, against a measured 1.2 and 2.8 (Supardan and colleagues, 2019)."], "quench_ps": 13.8, "partly_crystallised": false, "strongest_bragg_peak_of_the_cations": 0.21, "barriers_ev": {"electrons": -0.501, "holes": 4.094}, "r2scan_gap_at_one_k_point_ev": 1.821, "largest_force_left_ev_angstrom": 0.147, "structure_from_learned_potential": {"lattice_angstrom": [[9.228, 5.328, 0.0], [-9.228, 5.328, 0.0], [0.0, 0.0, 50.417]], "sites_fractional": [["Si", 0.0045, 0.5019, 0.5472], ["Si", 0.1694, 0.8389, 0.5427], ["Si", 0.9973, 0.0035, 0.5416], ["Si", 0.1761, 0.3355, 0.5454], ["Si", 0.3406, 0.6683, 0.5456], ["Si", 0.3318, 0.1633, 0.5414], ["Si", 0.5048, 0.5046, 0.5459], ["Si", 0.6724, 0.8422, 0.542], ["Si", 0.4943, 0.9993, 0.5419], ["Si", 0.6657, 0.3314, 0.5467], ["Si", 0.8367, 0.6733, 0.5464], ["Si", 0.8362, 0.1673, 0.5423], ["C", 0.1698, 0.6687, 0.533], ["C", 0.3326, 1.0, 0.5285], ["C", 0.1674, 0.1674, 0.5305], ["C", 0.3383, 0.5028, 0.5317], ["C", 0.5017, 0.8357, 0.5311], ["C", 0.5015, 0.3346, 0.5323], ["C", 0.67, 0.6713, 0.532], ["C", 0.8348, 0.004, 0.5285], ["C", 0.6668, 0.1672, 0.5318], ["C", 0.8349, 0.5012, 0.5338], ["C", 0.0013, 0.8363, 0.5313], ["C", 0.005, 0.3366, 0.5326], ["Si", 0.1668, 0.6662, 0.4946], ["Si", 0.3329, 0.9997, 0.4924], ["Si", 0.1667, 0.1672, 0.4934], ["Si", 0.3343, 0.5005, 0.4944], ["Si", 0.4998, 0.8331, 0.4937], ["Si", 0.5009, 0.3343, 0.4944], ["Si", 0.6671, 0.6669, 0.4943], ["Si", 0.8334, 0.0006, 0.4924], ["Si", 0.6667, 0.1673, 0.494], ["Si", 0.8335, 0.5001, 0.4952], ["Si", 0.9998, 0.8332, 0.4938], ["Si", 0.0014, 0.3347, 0.4945], ["C", 0.1667, 0.5, 0.4812], ["C", 0.3333, 0.8333, 0.4812], ["C", 0.1667, 1.0, 0.4812], ["C", 0.3333, 0.3333, 0.4812], ["C", 0.5, 0.6667, 0.4812], ["C", 0.5, 0.1667, 0.4812], ["C", 0.6667, 0.5, 0.4812], ["C", 0.8333, 0.8333, 0.4812], ["C", 0.6667, 1.0, 0.4812], ["C", 0.8333, 0.3333, 0.4812], ["C", 0.0, 0.6667, 0.4812], ["C", 0.0, 0.1667, 0.4812], ["Si", 0.1667, 0.5, 0.4437], ["Si", 0.3333, 0.8333, 0.4437], ["Si", 0.1667, 1.0, 0.4437], ["Si", 0.3333, 0.3333, 0.4437], ["Si", 0.5, 0.6667, 0.4437], ["Si", 0.5, 0.1667, 0.4437], ["Si", 0.6667, 0.5, 0.4437], ["Si", 0.8333, 0.8333, 0.4437], ["Si", 0.6667, 1.0, 0.4437], ["Si", 0.8333, 0.3333, 0.4437], ["Si", 0.0, 0.6667, 0.4437], ["Si", 0.0, 0.1667, 0.4437], ["C", 0.1667, 0.6667, 0.4312], ["C", 0.3333, 0.0, 0.4312], ["C", 0.1667, 0.1667, 0.4312], ["C", 0.3333, 0.5, 0.4312], ["C", 0.5, 0.8333, 0.4312], ["C", 0.5, 0.3333, 0.4312], ["C", 0.6667, 0.6667, 0.4312], ["C", 0.8333, 0.0, 0.4312], ["C", 0.6667, 0.1667, 0.4312], ["C", 0.8333, 0.5, 0.4312], ["C", 0.0, 0.8333, 0.4312], ["C", 0.0, 0.3333, 0.4312], ["Si", 0.1667, 0.6667, 0.3937], ["Si", 0.3333, 0.0, 0.3937], ["Si", 0.1667, 0.1667, 0.3937], ["Si", 0.3333, 0.5, 0.3937], ["Si", 0.5, 0.8333, 0.3937], ["Si", 0.5, 0.3333, 0.3937], ["Si", 0.6667, 0.6667, 0.3937], ["Si", 0.8333, 0.0, 0.3937], ["Si", 0.6667, 0.1667, 0.3937], ["Si", 0.8333, 0.5, 0.3937], ["Si", 0.0, 0.8333, 0.3937], ["Si", 0.0, 0.3333, 0.3937], ["C", 1.0, 0.5, 0.3814], ["C", 0.1667, 0.8333, 0.3814], ["C", 0.0, 0.0, 0.3814], ["C", 0.1667, 0.3333, 0.3814], ["C", 0.3333, 0.6667, 0.3814], ["C", 0.3333, 0.1667, 0.3814], ["C", 0.5, 0.5, 0.3814], ["C", 0.6667, 0.8333, 0.3814], ["C", 0.5, 1.0, 0.3814], ["C", 0.6667, 0.3333, 0.3814], ["C", 0.8333, 0.6667, 0.3814], ["C", 0.8333, 0.1667, 0.3814], ["Si", 1.0, 0.5, 0.3438], ["Si", 0.1667, 0.8333, 0.3438], ["Si", 0.0, 0.0, 0.3438], ["Si", 0.1667, 0.3333, 0.3438], ["Si", 0.3333, 0.6667, 0.3438], ["Si", 0.3333, 0.1667, 0.3438], ["Si", 0.5, 0.5, 0.3438], ["Si", 0.6667, 0.8333, 0.3438], ["Si", 0.5, 1.0, 0.3438], ["Si", 0.6667, 0.3333, 0.3438], ["Si", 0.8333, 0.6667, 0.3438], ["Si", 0.8333, 0.1667, 0.3438], ["C", 0.1667, 0.6667, 0.3313], ["C", 0.3333, 0.0, 0.3313], ["C", 0.1667, 0.1667, 0.3313], ["C", 0.3333, 0.5, 0.3313], ["C", 0.5, 0.8333, 0.3313], ["C", 0.5, 0.3333, 0.3313], ["C", 0.6667, 0.6667, 0.3313], ["C", 0.8333, 0.0, 0.3313], ["C", 0.6667, 0.1667, 0.3313], ["C", 0.8333, 0.5, 0.3313], ["C", 0.0, 0.8333, 0.3313], ["C", 0.0, 0.3333, 0.3313], ["H", 0.1667, 0.6667, 0.3101], ["H", 0.3333, 0.0, 0.3101], ["H", 0.1667, 0.1667, 0.3101], ["H", 0.3333, 0.5, 0.3101], ["H", 0.5, 0.8333, 0.3101], ["H", 0.5, 0.3333, 0.3101], ["H", 0.6667, 0.6667, 0.3101], ["H", 0.8333, 0.0, 0.3101], ["H", 0.6667, 0.1667, 0.3101], ["H", 0.8333, 0.5, 0.3101], ["H", 0.0, 0.8333, 0.3101], ["H", 0.0, 0.3333, 0.3101], ["Si", 0.9918, 0.4996, 0.9993], ["Si", 0.1678, 0.8336, 0.0014], ["Si", 0.0005, 0.007, 0.998], ["Si", 0.165, 0.3358, 0.9972], ["Si", 0.3289, 0.6713, 0.0006], ["Si", 0.3317, 0.1669, 0.9977], ["Si", 0.5005, 0.4996, 0.9976], ["Si", 0.6688, 0.8314, 0.9986], ["Si", 0.5037, 0.006, 0.0009], ["Si", 0.6709, 0.3435, 0.0023], ["Si", 0.8376, 0.6679, 0.0021], ["Si", 0.8266, 0.1656, 0.0011], ["C", 0.1614, 0.6643, 0.0131], ["C", 0.3345, 0.0012, 0.0123], ["C", 0.1672, 0.171, 0.0114], ["C", 0.3333, 0.5038, 0.0108], ["C", 0.5019, 0.8355, 0.0115], ["C", 0.4981, 0.3341, 0.0121], ["C", 0.6669, 0.6667, 0.0118], ["C", 0.8307, 0.9999, 0.0119], ["C", 0.6658, 0.1716, 0.0137], ["C", 0.8353, 0.5033, 0.0152], ["C", 0.003, 0.8399, 0.0122], ["C", 0.9969, 0.3337, 0.0111], ["Si", 0.1651, 0.6655, 0.0502], ["Si", 0.3336, 0.0008, 0.0498], ["Si", 0.1669, 0.1678, 0.0489], ["Si", 0.3332, 0.5001, 0.049], ["Si", 0.5007, 0.8335, 0.0496], ["Si", 0.499, 0.3335, 0.0495], ["Si", 0.6661, 0.6664, 0.0495], ["Si", 0.833, 0.9996, 0.0496], ["Si", 0.6664, 0.1676, 0.0506], ["Si", 0.834, 0.5004, 0.0512], ["Si", 0.0009, 0.8352, 0.0498], ["Si", 0.9998, 0.3335, 0.0493], ["C", 0.1667, 0.5, 0.0623], ["C", 0.3333, 0.8333, 0.0623], ["C", 0.1667, 1.0, 0.0623], ["C", 0.3333, 0.3333, 0.0623], ["C", 0.5, 0.6667, 0.0623], ["C", 0.5, 0.1667, 0.0623], ["C", 0.6667, 0.5, 0.0623], ["C", 0.8333, 0.8333, 0.0623], ["C", 0.6667, 1.0, 0.0623], ["C", 0.8333, 0.3333, 0.0623], ["C", 0.0, 0.6667, 0.0623], ["C", 0.0, 0.1667, 0.0623], ["Si", 0.1667, 0.5, 0.0999], ["Si", 0.3333, 0.8333, 0.0999], ["Si", 0.1667, 1.0, 0.0999], ["Si", 0.3333, 0.3333, 0.0999], ["Si", 0.5, 0.6667, 0.0999], ["Si", 0.5, 0.1667, 0.0999], ["Si", 0.6667, 0.5, 0.0999], ["Si", 0.8333, 0.8333, 0.0999], ["Si", 0.6667, 1.0, 0.0999], ["Si", 0.8333, 0.3333, 0.0999], ["Si", 0.0, 0.6667, 0.0999], ["Si", 0.0, 0.1667, 0.0999], ["C", 0.1667, 0.6667, 0.1124], ["C", 0.3333, 0.0, 0.1124], ["C", 0.1667, 0.1667, 0.1124], ["C", 0.3333, 0.5, 0.1124], ["C", 0.5, 0.8333, 0.1124], ["C", 0.5, 0.3333, 0.1124], ["C", 0.6667, 0.6667, 0.1124], ["C", 0.8333, 0.0, 0.1124], ["C", 0.6667, 0.1667, 0.1124], ["C", 0.8333, 0.5, 0.1124], ["C", 0.0, 0.8333, 0.1124], ["C", 0.0, 0.3333, 0.1124], ["Si", 0.1667, 0.6667, 0.1498], ["Si", 0.3333, 0.0, 0.1498], ["Si", 0.1667, 0.1667, 0.1498], ["Si", 0.3333, 0.5, 0.1498], ["Si", 0.5, 0.8333, 0.1498], ["Si", 0.5, 0.3333, 0.1498], ["Si", 0.6667, 0.6667, 0.1498], ["Si", 0.8333, 0.0, 0.1498], ["Si", 0.6667, 0.1667, 0.1498], ["Si", 0.8333, 0.5, 0.1498], ["Si", 0.0, 0.8333, 0.1498], ["Si", 0.0, 0.3333, 0.1498], ["C", 1.0, 0.5, 0.1622], ["C", 0.1667, 0.8333, 0.1622], ["C", 0.0, 0.0, 0.1622], ["C", 0.1667, 0.3333, 0.1622], ["C", 0.3333, 0.6667, 0.1622], ["C", 0.3333, 0.1667, 0.1622], ["C", 0.5, 0.5, 0.1622], ["C", 0.6667, 0.8333, 0.1622], ["C", 0.5, 1.0, 0.1622], ["C", 0.6667, 0.3333, 0.1622], ["C", 0.8333, 0.6667, 0.1622], ["C", 0.8333, 0.1667, 0.1622], ["Si", 1.0, 0.5, 0.1998], ["Si", 0.1667, 0.8333, 0.1998], ["Si", 0.0, 0.0, 0.1998], ["Si", 0.1667, 0.3333, 0.1998], ["Si", 0.3333, 0.6667, 0.1998], ["Si", 0.3333, 0.1667, 0.1998], ["Si", 0.5, 0.5, 0.1998], ["Si", 0.6667, 0.8333, 0.1998], ["Si", 0.5, 1.0, 0.1998], ["Si", 0.6667, 0.3333, 0.1998], ["Si", 0.8333, 0.6667, 0.1998], ["Si", 0.8333, 0.1667, 0.1998], ["C", 0.1667, 0.6667, 0.2123], ["C", 0.3333, 0.0, 0.2123], ["C", 0.1667, 0.1667, 0.2123], ["C", 0.3333, 0.5, 0.2123], ["C", 0.5, 0.8333, 0.2123], ["C", 0.5, 0.3333, 0.2123], ["C", 0.6667, 0.6667, 0.2123], ["C", 0.8333, 0.0, 0.2123], ["C", 0.6667, 0.1667, 0.2123], ["C", 0.8333, 0.5, 0.2123], ["C", 0.0, 0.8333, 0.2123], ["C", 0.0, 0.3333, 0.2123], ["H", 0.1667, 0.6667, 0.2335], ["H", 0.3333, 0.0, 0.2335], ["H", 0.1667, 0.1667, 0.2335], ["H", 0.3333, 0.5, 0.2335], ["H", 0.5, 0.8333, 0.2335], ["H", 0.5, 0.3333, 0.2335], ["H", 0.6667, 0.6667, 0.2335], ["H", 0.8333, 0.0, 0.2335], ["H", 0.6667, 0.1667, 0.2335], ["H", 0.8333, 0.5, 0.2335], ["H", 0.0, 0.8333, 0.2335], ["H", 0.0, 0.3333, 0.2335], ["O", 0.6573, 0.3143, 0.5791], ["Sr", 0.4834, 0.9225, 0.9094], ["O", 0.8407, 0.2929, 0.6393], ["B", 0.8358, 0.004, 0.5849], ["O", 0.674, 0.0187, 0.7687], ["O", 0.4622, 0.7954, 0.864], ["Sr", 0.0686, 0.9726, 0.6124], ["B", 0.8657, 0.4942, 0.8111], ["O", 0.6335, 0.6296, 0.7146], ["B", 0.8233, 0.6956, 0.7842], ["Sr", 0.6413, 0.0937, 0.6073], ["O", 0.8536, 0.6501, 0.9706], ["B", 0.6629, 0.7709, 0.9405], ["B", 0.1645, 0.8091, 0.6971], ["O", 0.7938, 0.153, 0.9685], ["Sr", 0.3962, 0.0028, 0.6583], ["O", 0.7962, 0.5193, 0.9314], ["B", 0.7145, 0.5819, 0.9234], ["Sr", 0.0709, 0.616, 0.7505], ["Sr", 0.4834, 0.9263, 0.7328], ["O", 0.3218, 0.1295, 0.5736], ["O", 0.3976, 0.064, 0.7613], ["O", 0.8495, 0.902, 0.8636], ["B", 0.7393, 0.0913, 0.8582], ["O", 0.8872, 0.9923, 0.7559], ["B", 0.6627, 0.1113, 0.9553], ["O", 0.5963, 0.5096, 0.9078], ["O", 0.6043, 0.2662, 0.6424], ["O", 0.6975, 0.8802, 0.5744], ["Sr", 0.6224, 0.7041, 0.8774], ["O", 0.2111, 0.2256, 0.635], ["Sr", 0.6025, 0.4492, 0.6774], ["O", 0.9618, 0.5013, 0.9668], ["B", 0.7334, 0.2927, 0.6532], ["O", 0.787, 0.6244, 0.65], ["O", 0.9665, 0.008, 0.5736], ["O", 0.9876, 0.6074, 0.8136], ["O", 0.6894, 0.1022, 0.7051], ["O", 0.0145, 0.5027, 0.5799], ["O", 0.7606, 0.7271, 0.9309], ["O", 0.0356, 0.7434, 0.6361], ["O", 0.53, 0.0247, 0.9681], ["O", 0.3366, 0.0141, 0.6126], ["O", 0.7024, 0.3776, 0.9704], ["O", 0.1471, 0.9137, 0.7497], ["Sr", 0.523, 0.2932, 0.937], ["Sr", 0.9028, 0.8154, 0.7265], ["B", 0.9249, 0.7362, 0.6507], ["O", 0.8354, 0.1433, 0.575], ["Sr", 0.3417, 0.6397, 0.6718], ["O", 0.9919, 0.011, 0.9664], ["Sr", 0.9136, 0.0031, 0.8189], ["O", 0.4106, 0.6407, 0.7251], ["B", 0.2898, 0.4909, 0.7237], ["O", 0.165, 0.4027, 0.6547], ["O", 0.1944, 0.3267, 0.5767], ["O", 0.7933, 0.7523, 0.8032], ["O", 0.1781, 0.945, 0.6867], ["O", 0.2772, 0.8117, 0.7717], ["O", 0.7686, 0.1017, 0.8323], ["O", 0.5962, 0.0513, 0.8662], ["B", 0.2622, 0.3575, 0.647], ["B", 0.4994, 0.5754, 0.7216], ["O", 0.4116, 0.4554, 0.6502], ["O", 0.3342, 0.1585, 0.9662], ["Sr", 0.9684, 0.2082, 0.932], ["O", 0.512, 0.1813, 0.7003], ["O", 0.9498, 0.8662, 0.6649], ["O", 0.745, 0.3821, 0.8076], ["O", 0.5021, 0.496, 0.9657], ["B", 0.3317, 0.0059, 0.5844], ["O", 0.2954, 0.8146, 0.6968], ["Sr", 0.3417, 0.5288, 0.9374], ["O", 0.1796, 0.8225, 0.9687], ["Sr", 0.0325, 0.8748, 0.9355], ["O", 0.3623, 0.6776, 0.5774], ["O", 0.1759, 0.4045, 0.899], ["O", 0.5181, 0.5108, 0.5779], ["Sr", 0.5812, 0.1251, 0.8019], ["O", 0.4577, 0.9953, 0.574], ["O", 0.9687, 0.0233, 0.9043], ["B", 0.4895, 0.9215, 0.8523], ["O", 0.3127, 0.692, 0.9679], ["O", 0.0375, 0.7053, 0.7064], ["O", 0.436, 0.8116, 0.6382], ["O", 0.5645, 0.7637, 0.9226], ["O", 0.2484, 0.7672, 0.9279], ["Sr", 0.0301, 0.2948, 0.609], ["O", 0.0916, 0.2329, 0.7986], ["B", 0.1215, 0.3572, 0.7913], ["Sr", 0.2228, 0.7224, 0.6076], ["Sr", 0.5606, 0.7068, 0.6077], ["O", 0.752, 0.318, 0.6814], ["O", 0.836, 0.1076, 0.8788], ["Sr", 0.4319, 0.3077, 0.6067], ["O", 0.1518, 0.4831, 0.7839], ["B", 0.8341, 0.5154, 0.9596], ["O", 0.8482, 0.6915, 0.5781], ["O", 0.1534, 0.4426, 0.7197], ["Sr", 0.9626, 0.2484, 0.6858], ["O", 0.8383, 0.008, 0.6126], ["O", 0.6719, 0.8243, 0.9657], ["B", 0.6461, 0.195, 0.6972], ["O", 0.8521, 0.6455, 0.7637], ["O", 0.4221, 0.9343, 0.8308], ["O", 0.1582, 0.3453, 0.9653], ["O", 0.048, 0.0665, 0.6953], ["O", 0.3814, 0.4257, 0.7223], ["O", 0.6622, 0.1463, 0.93], ["B", 0.1749, 0.446, 0.8754], ["Sr", 0.2902, 0.1432, 0.7257], ["B", 0.2689, 0.9302, 0.7625], ["O", 0.1809, 0.4907, 0.8522], ["B", 0.7828, 0.0093, 0.7617], ["O", 0.1923, 0.8715, 0.5754], ["Sr", 0.2443, 0.6878, 0.8188], ["B", 0.0581, 0.9655, 0.6811], ["Sr", 0.8295, 0.5155, 0.6069], ["B", 0.8909, 0.0087, 0.8824], ["B", 0.2448, 0.7589, 0.9541]]}, "structure_after_r2scan": {"lattice_angstrom": [[9.228, 5.328, 0.0], [-9.228, 5.328, 0.0], [0.0, 0.0, 50.417]], "sites_fractional": [["Si", 0.0016, 0.4981, 0.5468], ["Si", 0.1669, 0.8355, 0.5419], ["Si", 0.9956, 0.0022, 0.5414], ["Si", 0.1753, 0.3337, 0.5455], ["Si", 0.3388, 0.6664, 0.5449], ["Si", 0.3293, 0.1597, 0.5413], ["Si", 0.5038, 0.5029, 0.5457], ["Si", 0.6702, 0.8395, 0.5414], ["Si", 0.4921, 0.9963, 0.5413], ["Si", 0.6629, 0.3287, 0.5461], ["Si", 0.8365, 0.6724, 0.5462], ["Si", 0.8341, 0.1648, 0.5421], ["C", 0.1674, 0.6657, 0.5329], ["C", 0.3308, 0.9976, 0.5283], ["C", 0.166, 0.1658, 0.5307], ["C", 0.3369, 0.5007, 0.5318], ["C", 0.5001, 0.8336, 0.5307], ["C", 0.499, 0.3322, 0.5325], ["C", 0.6691, 0.6692, 0.5321], ["C", 0.8331, 0.0021, 0.5284], ["C", 0.6651, 0.1651, 0.5319], ["C", 0.8329, 0.4994, 0.534], ["C", 0.9999, 0.8351, 0.5313], ["C", 0.0036, 0.334, 0.5328], ["Si", 0.1664, 0.6657, 0.4944], ["Si", 0.3326, 0.9994, 0.4922], ["Si", 0.1665, 0.1669, 0.4934], ["Si", 0.334, 0.5, 0.4943], ["Si", 0.4997, 0.8328, 0.4934], ["Si", 0.5002, 0.3337, 0.4943], ["Si", 0.667, 0.6666, 0.4942], ["Si", 0.8333, 0.0004, 0.4923], ["Si", 0.6665, 0.1668, 0.4938], ["Si", 0.8331, 0.4998, 0.4951], ["Si", 0.9996, 0.8332, 0.4936], ["Si", 0.0012, 0.3341, 0.4945], ["C", 0.1667, 0.5, 0.4812], ["C", 0.3333, 0.8333, 0.4812], ["C", 0.1667, 1.0, 0.4812], ["C", 0.3333, 0.3333, 0.4812], ["C", 0.5, 0.6667, 0.4812], ["C", 0.5, 0.1667, 0.4812], ["C", 0.6667, 0.5, 0.4812], ["C", 0.8333, 0.8333, 0.4812], ["C", 0.6667, 1.0, 0.4812], ["C", 0.8333, 0.3333, 0.4812], ["C", 0.0, 0.6667, 0.4812], ["C", 0.0, 0.1667, 0.4812], ["Si", 0.1667, 0.5, 0.4437], ["Si", 0.3333, 0.8333, 0.4437], ["Si", 0.1667, 1.0, 0.4437], ["Si", 0.3333, 0.3333, 0.4437], ["Si", 0.5, 0.6667, 0.4437], ["Si", 0.5, 0.1667, 0.4437], ["Si", 0.6667, 0.5, 0.4437], ["Si", 0.8333, 0.8333, 0.4437], ["Si", 0.6667, 1.0, 0.4437], ["Si", 0.8333, 0.3333, 0.4437], ["Si", 0.0, 0.6667, 0.4437], ["Si", 0.0, 0.1667, 0.4437], ["C", 0.1667, 0.6667, 0.4312], ["C", 0.3333, 0.0, 0.4312], ["C", 0.1667, 0.1667, 0.4312], ["C", 0.3333, 0.5, 0.4312], ["C", 0.5, 0.8333, 0.4312], ["C", 0.5, 0.3333, 0.4312], ["C", 0.6667, 0.6667, 0.4312], ["C", 0.8333, 0.0, 0.4312], ["C", 0.6667, 0.1667, 0.4312], ["C", 0.8333, 0.5, 0.4312], ["C", 0.0, 0.8333, 0.4312], ["C", 0.0, 0.3333, 0.4312], ["Si", 0.1667, 0.6667, 0.3937], ["Si", 0.3333, 0.0, 0.3937], ["Si", 0.1667, 0.1667, 0.3937], ["Si", 0.3333, 0.5, 0.3937], ["Si", 0.5, 0.8333, 0.3937], ["Si", 0.5, 0.3333, 0.3937], ["Si", 0.6667, 0.6667, 0.3937], ["Si", 0.8333, 0.0, 0.3937], ["Si", 0.6667, 0.1667, 0.3937], ["Si", 0.8333, 0.5, 0.3937], ["Si", 0.0, 0.8333, 0.3937], ["Si", 0.0, 0.3333, 0.3937], ["C", 1.0, 0.5, 0.3814], ["C", 0.1667, 0.8333, 0.3814], ["C", 0.0, 0.0, 0.3814], ["C", 0.1667, 0.3333, 0.3814], ["C", 0.3333, 0.6667, 0.3814], ["C", 0.3333, 0.1667, 0.3814], ["C", 0.5, 0.5, 0.3814], ["C", 0.6667, 0.8333, 0.3814], ["C", 0.5, 1.0, 0.3814], ["C", 0.6667, 0.3333, 0.3814], ["C", 0.8333, 0.6667, 0.3814], ["C", 0.8333, 0.1667, 0.3814], ["Si", 1.0, 0.5, 0.3438], ["Si", 0.1667, 0.8333, 0.3438], ["Si", 0.0, 0.0, 0.3438], ["Si", 0.1667, 0.3333, 0.3438], ["Si", 0.3333, 0.6667, 0.3438], ["Si", 0.3333, 0.1667, 0.3438], ["Si", 0.5, 0.5, 0.3438], ["Si", 0.6667, 0.8333, 0.3438], ["Si", 0.5, 1.0, 0.3438], ["Si", 0.6667, 0.3333, 0.3438], ["Si", 0.8333, 0.6667, 0.3438], ["Si", 0.8333, 0.1667, 0.3438], ["C", 0.1667, 0.6667, 0.3313], ["C", 0.3333, 0.0, 0.3313], ["C", 0.1667, 0.1667, 0.3313], ["C", 0.3333, 0.5, 0.3313], ["C", 0.5, 0.8333, 0.3313], ["C", 0.5, 0.3333, 0.3313], ["C", 0.6667, 0.6667, 0.3313], ["C", 0.8333, 0.0, 0.3313], ["C", 0.6667, 0.1667, 0.3313], ["C", 0.8333, 0.5, 0.3313], ["C", 0.0, 0.8333, 0.3313], ["C", 0.0, 0.3333, 0.3313], ["H", 0.1667, 0.6667, 0.3101], ["H", 0.3333, 0.0, 0.3101], ["H", 0.1667, 0.1667, 0.3101], ["H", 0.3333, 0.5, 0.3101], ["H", 0.5, 0.8333, 0.3101], ["H", 0.5, 0.3333, 0.3101], ["H", 0.6667, 0.6667, 0.3101], ["H", 0.8333, 0.0, 0.3101], ["H", 0.6667, 0.1667, 0.3101], ["H", 0.8333, 0.5, 0.3101], ["H", 0.0, 0.8333, 0.3101], ["H", 0.0, 0.3333, 0.3101], ["Si", 0.9928, 0.4988, 0.9998], ["Si", 0.1684, 0.8325, 0.0018], ["Si", 0.0002, 0.0034, 0.9981], ["Si", 0.1636, 0.333, 0.9977], ["Si", 0.3289, 0.6698, 0.0008], ["Si", 0.3305, 0.1649, 0.9979], ["Si", 0.5, 0.4983, 0.9975], ["Si", 0.6679, 0.8297, 0.9986], ["Si", 0.5038, 0.0053, 0.0008], ["Si", 0.6711, 0.3416, 0.0025], ["Si", 0.8365, 0.666, 0.0023], ["Si", 0.8273, 0.1645, 0.0013], ["C", 0.1621, 0.6634, 0.0132], ["C", 0.3348, 0.0004, 0.0122], ["C", 0.1662, 0.1684, 0.0114], ["C", 0.3328, 0.5022, 0.0105], ["C", 0.5017, 0.8346, 0.0112], ["C", 0.4981, 0.3328, 0.0117], ["C", 0.6664, 0.6655, 0.0117], ["C", 0.8309, 0.9983, 0.0116], ["C", 0.6661, 0.1703, 0.0136], ["C", 0.835, 0.5021, 0.0153], ["C", 0.0026, 0.8375, 0.0121], ["C", 0.9969, 0.3326, 0.0113], ["Si", 0.1651, 0.6652, 0.0503], ["Si", 0.3339, 0.0007, 0.0498], ["Si", 0.1666, 0.1671, 0.049], ["Si", 0.3332, 0.4999, 0.049], ["Si", 0.5007, 0.8334, 0.0496], ["Si", 0.499, 0.3332, 0.0494], ["Si", 0.666, 0.6661, 0.0495], ["Si", 0.8331, 0.9993, 0.0495], ["Si", 0.6664, 0.1674, 0.0506], ["Si", 0.8339, 0.5002, 0.0512], ["Si", 0.0008, 0.8348, 0.0498], ["Si", 0.9996, 0.3332, 0.0494], ["C", 0.1667, 0.5, 0.0623], ["C", 0.3333, 0.8333, 0.0623], ["C", 0.1667, 1.0, 0.0623], ["C", 0.3333, 0.3333, 0.0623], ["C", 0.5, 0.6667, 0.0623], ["C", 0.5, 0.1667, 0.0623], ["C", 0.6667, 0.5, 0.0623], ["C", 0.8333, 0.8333, 0.0623], ["C", 0.6667, 1.0, 0.0623], ["C", 0.8333, 0.3333, 0.0623], ["C", 0.0, 0.6667, 0.0623], ["C", 0.0, 0.1667, 0.0623], ["Si", 0.1667, 0.5, 0.0999], ["Si", 0.3333, 0.8333, 0.0999], ["Si", 0.1667, 1.0, 0.0999], ["Si", 0.3333, 0.3333, 0.0999], ["Si", 0.5, 0.6667, 0.0999], ["Si", 0.5, 0.1667, 0.0999], ["Si", 0.6667, 0.5, 0.0999], ["Si", 0.8333, 0.8333, 0.0999], ["Si", 0.6667, 1.0, 0.0999], ["Si", 0.8333, 0.3333, 0.0999], ["Si", 0.0, 0.6667, 0.0999], ["Si", 0.0, 0.1667, 0.0999], ["C", 0.1667, 0.6667, 0.1124], ["C", 0.3333, 0.0, 0.1124], ["C", 0.1667, 0.1667, 0.1124], ["C", 0.3333, 0.5, 0.1124], ["C", 0.5, 0.8333, 0.1124], ["C", 0.5, 0.3333, 0.1124], ["C", 0.6667, 0.6667, 0.1124], ["C", 0.8333, 0.0, 0.1124], ["C", 0.6667, 0.1667, 0.1124], ["C", 0.8333, 0.5, 0.1124], ["C", 0.0, 0.8333, 0.1124], ["C", 0.0, 0.3333, 0.1124], ["Si", 0.1667, 0.6667, 0.1498], ["Si", 0.3333, 0.0, 0.1498], ["Si", 0.1667, 0.1667, 0.1498], ["Si", 0.3333, 0.5, 0.1498], ["Si", 0.5, 0.8333, 0.1498], ["Si", 0.5, 0.3333, 0.1498], ["Si", 0.6667, 0.6667, 0.1498], ["Si", 0.8333, 0.0, 0.1498], ["Si", 0.6667, 0.1667, 0.1498], ["Si", 0.8333, 0.5, 0.1498], ["Si", 0.0, 0.8333, 0.1498], ["Si", 0.0, 0.3333, 0.1498], ["C", 1.0, 0.5, 0.1622], ["C", 0.1667, 0.8333, 0.1622], ["C", 0.0, 0.0, 0.1622], ["C", 0.1667, 0.3333, 0.1622], ["C", 0.3333, 0.6667, 0.1622], ["C", 0.3333, 0.1667, 0.1622], ["C", 0.5, 0.5, 0.1622], ["C", 0.6667, 0.8333, 0.1622], ["C", 0.5, 1.0, 0.1622], ["C", 0.6667, 0.3333, 0.1622], ["C", 0.8333, 0.6667, 0.1622], ["C", 0.8333, 0.1667, 0.1622], ["Si", 1.0, 0.5, 0.1998], ["Si", 0.1667, 0.8333, 0.1998], ["Si", 0.0, 0.0, 0.1998], ["Si", 0.1667, 0.3333, 0.1998], ["Si", 0.3333, 0.6667, 0.1998], ["Si", 0.3333, 0.1667, 0.1998], ["Si", 0.5, 0.5, 0.1998], ["Si", 0.6667, 0.8333, 0.1998], ["Si", 0.5, 1.0, 0.1998], ["Si", 0.6667, 0.3333, 0.1998], ["Si", 0.8333, 0.6667, 0.1998], ["Si", 0.8333, 0.1667, 0.1998], ["C", 0.1667, 0.6667, 0.2123], ["C", 0.3333, 0.0, 0.2123], ["C", 0.1667, 0.1667, 0.2123], ["C", 0.3333, 0.5, 0.2123], ["C", 0.5, 0.8333, 0.2123], ["C", 0.5, 0.3333, 0.2123], ["C", 0.6667, 0.6667, 0.2123], ["C", 0.8333, 0.0, 0.2123], ["C", 0.6667, 0.1667, 0.2123], ["C", 0.8333, 0.5, 0.2123], ["C", 0.0, 0.8333, 0.2123], ["C", 0.0, 0.3333, 0.2123], ["H", 0.1667, 0.6667, 0.2335], ["H", 0.3333, 0.0, 0.2335], ["H", 0.1667, 0.1667, 0.2335], ["H", 0.3333, 0.5, 0.2335], ["H", 0.5, 0.8333, 0.2335], ["H", 0.5, 0.3333, 0.2335], ["H", 0.6667, 0.6667, 0.2335], ["H", 0.8333, 0.0, 0.2335], ["H", 0.6667, 0.1667, 0.2335], ["H", 0.8333, 0.5, 0.2335], ["H", 0.0, 0.8333, 0.2335], ["H", 0.0, 0.3333, 0.2335], ["O", 0.651, 0.3093, 0.5788], ["Sr", 0.4802, 0.9162, 0.9118], ["O", 0.8342, 0.2863, 0.6391], ["B", 0.8291, 0.9985, 0.5847], ["O", 0.6645, 0.9848, 0.7666], ["O", 0.4436, 0.7231, 0.857], ["Sr", 0.0505, 0.9418, 0.6103], ["B", 0.8624, 0.4339, 0.8092], ["O", 0.6095, 0.5771, 0.7177], ["B", 0.8109, 0.6389, 0.7852], ["Sr", 0.6357, 0.1, 0.6053], ["O", 0.8515, 0.6463, 0.9706], ["B", 0.6539, 0.7587, 0.9408], ["B", 0.1504, 0.7723, 0.6992], ["O", 0.7962, 0.1509, 0.9684], ["Sr", 0.3725, 0.9684, 0.6573], ["O", 0.8019, 0.5173, 0.9314], ["B", 0.7132, 0.5715, 0.9236], ["Sr", 0.0639, 0.574, 0.7533], ["Sr", 0.4707, 0.8884, 0.7321], ["O", 0.3163, 0.1206, 0.5736], ["O", 0.3857, 0.0212, 0.7623], ["O", 0.8683, 0.8677, 0.8631], ["B", 0.7398, 0.0324, 0.8554], ["O", 0.8638, 0.9257, 0.7624], ["B", 0.6667, 0.1092, 0.9551], ["O", 0.5974, 0.4952, 0.9077], ["O", 0.5889, 0.2342, 0.6439], ["O", 0.6935, 0.8763, 0.5739], ["Sr", 0.6292, 0.689, 0.879], ["O", 0.1902, 0.1916, 0.6352], ["Sr", 0.5826, 0.4099, 0.678], ["O", 0.9652, 0.5025, 0.9672], ["B", 0.7224, 0.2691, 0.6538], ["O", 0.7715, 0.5907, 0.6517], ["O", 0.9634, 0.0078, 0.5736], ["O", 0.9883, 0.541, 0.8057], ["O", 0.6722, 0.0619, 0.7043], ["O", 0.0077, 0.4951, 0.5798], ["O", 0.7519, 0.7158, 0.9307], ["O", 0.0204, 0.7276, 0.6377], ["O", 0.5319, 0.0276, 0.9676], ["O", 0.3284, 0.9986, 0.6123], ["O", 0.7053, 0.3743, 0.9703], ["O", 0.1323, 0.8662, 0.7535], ["Sr", 0.5222, 0.2851, 0.9385], ["Sr", 0.8797, 0.762, 0.7279], ["B", 0.907, 0.7062, 0.6532], ["O", 0.8304, 0.1387, 0.575], ["Sr", 0.3186, 0.6014, 0.6721], ["O", 0.9911, 0.0011, 0.9661], ["Sr", 0.9254, 0.9559, 0.8183], ["O", 0.3892, 0.5965, 0.7254], ["B", 0.266, 0.4477, 0.7254], ["O", 0.1419, 0.362, 0.6568], ["O", 0.1957, 0.3261, 0.5772], ["O", 0.7916, 0.6964, 0.8053], ["O", 0.1596, 0.9074, 0.6895], ["O", 0.2758, 0.7703, 0.7725], ["O", 0.7547, 0.0347, 0.8289], ["O", 0.5979, 0.9738, 0.866], ["B", 0.2393, 0.3173, 0.6491], ["B", 0.4744, 0.5267, 0.7237], ["O", 0.3874, 0.4132, 0.6536], ["O", 0.3303, 0.1549, 0.9662], ["Sr", 0.9733, 0.1753, 0.9345], ["O", 0.4972, 0.145, 0.7016], ["O", 0.9243, 0.824, 0.6704], ["O", 0.7356, 0.3293, 0.8103], ["O", 0.5012, 0.4957, 0.9652], ["B", 0.3255, 0.9954, 0.5841], ["O", 0.2817, 0.7803, 0.6976], ["Sr", 0.3292, 0.5168, 0.9379], ["O", 0.1805, 0.8203, 0.969], ["Sr", 0.021, 0.8464, 0.9369], ["O", 0.3599, 0.6753, 0.5768], ["O", 0.16, 0.3752, 0.8999], ["O", 0.5191, 0.5098, 0.578], ["Sr", 0.5666, 0.0743, 0.802], ["O", 0.4523, 0.9878, 0.5736], ["O", 0.9842, 0.0034, 0.903], ["B", 0.4805, 0.8604, 0.8506], ["O", 0.3114, 0.6882, 0.9677], ["O", 0.0266, 0.6664, 0.7092], ["O", 0.4051, 0.7724, 0.639], ["O", 0.5555, 0.7504, 0.9226], ["O", 0.2428, 0.7616, 0.928], ["Sr", 0.0211, 0.277, 0.6088], ["O", 0.1097, 0.1857, 0.7964], ["B", 0.1466, 0.3138, 0.7905], ["Sr", 0.2082, 0.7037, 0.6058], ["Sr", 0.5515, 0.7063, 0.6063], ["O", 0.7378, 0.2815, 0.6823], ["O", 0.85, 0.074, 0.8741], ["Sr", 0.4109, 0.301, 0.6052], ["O", 0.1851, 0.4426, 0.7838], ["B", 0.8361, 0.5116, 0.9601], ["O", 0.853, 0.6931, 0.5783], ["O", 0.1296, 0.4015, 0.7219], ["Sr", 0.943, 0.2078, 0.6861], ["O", 0.8295, 0.9987, 0.6126], ["O", 0.6684, 0.8204, 0.9653], ["B", 0.6296, 0.1571, 0.6974], ["O", 0.829, 0.5869, 0.7638], ["O", 0.4105, 0.8949, 0.8322], ["O", 0.1541, 0.3371, 0.9657], ["O", 0.0314, 0.0287, 0.6995], ["O", 0.3539, 0.3791, 0.7255], ["O", 0.6671, 0.1378, 0.9292], ["B", 0.1484, 0.4014, 0.8758], ["Sr", 0.273, 0.1016, 0.7285], ["B", 0.2594, 0.8858, 0.7644], ["O", 0.1429, 0.4312, 0.8519], ["B", 0.7663, 0.9581, 0.7643], ["O", 0.1871, 0.8638, 0.5749], ["Sr", 0.2466, 0.6362, 0.8203], ["B", 0.0389, 0.927, 0.685], ["Sr", 0.8197, 0.5067, 0.6059], ["B", 0.9081, 0.9804, 0.8807], ["B", 0.2421, 0.7539, 0.9545]]}, "definitions": "The barrier for holes is the channel's valence edge less the insulator's, and that for electrons is the insulator's conduction edge less the channel's. By our own rule, the glass's valence edge passes over one filled level for every 20 anions, which in oxides usually puts it 0.2 to 0.7 eV under the highest, and with nitrogen can put it further. Its conduction edge passes over up to as many empty levels that are spread over fewer than ten atoms.", "run_times": ["r²SCAN and HSE06 on the channel's crystal (8 atoms): 8 s on 16 vCPUs (Intel Xeon).", "melt, quench and vibrations of the glass with PET-MAD, 6 runs (117 atoms): 2,378 to 2,568 s each on 4 vCPUs (AMD EPYC).", "r²SCAN relaxation of the glass in the DFT code, 6 runs (117 atoms): 240 to 799 s each on 16 vCPUs (AMD EPYC, Intel Xeon).", "levels of the glass in the DFT code, once with HSE06 and twice with dielectric-dependent PBE0, 6 runs (117 atoms): 255 to 711 s each on 16 vCPUs (AMD EPYC, Intel Xeon).", "melt and quench of the insulator on the channel with PET-MAD, 10 runs (288 atoms): 840 to 2,467 s each on 16 vCPUs (AMD EPYC, Intel Xeon).", "r²SCAN relaxation of the stack in the DFT code, 10 runs (384 atoms): 297 to 663 s each on 16 vCPUs (AMD EPYC, Intel Xeon)."]}